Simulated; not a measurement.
{"formula": "CeYbS3", "space_group": "Cmcm", "property": "surface energy and work function", "of": {"face": "(1 0 0)", "termination": "CeYbS3, with CeYbS3 at 1.95 Å beneath it as cut"}, "method": {"name": "r²SCAN on a slab", "program": "dft", "known_error": "In our r²SCAN tests on four faces of Fe and Ni, work functions were 0.25 to 1.0 eV too low, and Fe's mean surface energy matched measurement; other magnets' are untested."}, "notes": ["The slab was started in the crystal's magnetic order, and no other was tried at the face.", "Its f electrons can settle in other orbitals than the crystal's, which isn't checked directly. In our tests that moved a metal's surface energy by about 0.1 J/m², and made an oxide's far too high.", "The surface stress is rough: in our test on one face of a metal, it went from 0.8 to 1.9 N/m with the mesh and the thickness.", "The moments are sizes, for each element's outermost atoms, however deep those lie. Each is within a sphere whose radius is about 0.4 of its atom's shortest bond, so a change in that bond at the face changes the value by that alone.", "The cut breaks 10.0 Ce–S (2.76 to 2.95 Å) and 6.7 Yb–S (2.74 Å) bonds per nm², for the two new faces together.", "The slab is bare and stoichiometric. A learned potential (PET-OMat) chose its cut and starting positions, from which r²SCAN relaxed it. A reconstruction may have been missed, and no other thickness was tried.", "The values leave out spin–orbit coupling.", "The remaining notes are on the crystal's structure and ground state.", "r²SCAN leaves the 4f electron of trivalent Ce at the Fermi level, which can make an insulator a metal. A partly filled 4f shell has several states in r²SCAN, and a calculation can end in one that is up to 0.1 eV per atom above the lowest. r²SCAN binds trivalent Yb too weakly, by about 0.6 eV for each Yb atom beyond its usual error, and divalent YbCl₂ by 0.4, in our tests against measurement. It also puts Yb's filled 4f levels too high, which narrows the gap of a compound of divalent Yb or closes it.", "r²SCAN can give a metal moments that are too large, or that the real one lacks, and can choose the wrong order."], "caution": "The crystal's structure or ground state is in some doubt; see the notes after the results.", "values": {"surface_energy_J_per_m2": 1.0, "work_function_eV": 5.03, "tensile_surface_stress_averaged_over_directions_N_per_m": 0.6, "outer_atoms_move_out_from_slab_middle_A": {"S": {"least": -0.02, "greatest": 0.35}, "Ce": -0.38, "Yb": -0.4}, "moment_within_spheres_of_topmost_atoms_μB": {"Ce": 0.7, "Yb": 0.53}, "their_moment_within_spheres_in_the_crystal_μB": {"Ce": 0.7, "Yb": 0.6}}, "structure": {"cell": {"a": 3.898, "b": 12.758, "c": 9.374}, "sites": [["Ce", "4c", 0, 0.2516, 0.25], ["Yb", "4a", 0, 0, 0], ["S", "4c", 0, 0.9049, 0.25], ["S", "8f", 0, 0.3565, 0.566]], "relaxed_in": "r²SCAN", "starting_structure": "a calculated one from the Materials Project", "slab": {"atoms": 120, "thickness_A": 11.7, "surface_cell": {"a": 9.37, "b": 25.52, "gamma": 90.0}}}, "ground_state": {"method": "r²SCAN", "program": "dft", "energy_above_hull_meV_per_atom": 0, "magnetic_order": "antiferromagnetic"}, "notes_on_the_results": {"notes": ["The remaining notes are on the crystal's structure and ground state.", "With an open 4f shell on Yb, the crystal may really have a gap: in our tests r²SCAN left none in NaYbS₂, to which HSE06 gave 2.2 eV."]}, "run_times": {"this_property": ["The learned potential PET-OMat, first guess at the structure, which DFT may not use (20 atoms): 6 s on 4 vCPUs (AMD EPYC).", "The learned potential PET-OMat, screening and relaxations of candidate slabs, 4 runs: from 5 s (at most 96 atoms) to 4.2 min (at most 96 atoms, 12 faces) on 16 vCPUs, summing to 6.0 min.", "r²SCAN relaxation in a fixed cell, 2 runs (spin-polarised, cell with vacuum, 6 steps): 7.8 min (40 atoms, 30 k-points) and 8.0 min (60 atoms, 15 k-points) on 16 vCPUs (Intel Xeon).", "r²SCAN relaxation in a fixed cell (120 atoms, 8 k-points, spin-polarised, cell with vacuum, 8 steps): 11 min on 32 vCPUs (Intel Xeon).", "r²SCAN single point, 6 runs (spin-polarised): from 2.2 min (20 atoms, 441 k-points) to 19 min (20 atoms, 612 k-points) on 16 vCPUs (Intel Xeon), summing to 52 min.", "r²SCAN relaxation in a fixed cell, with its SCF unconverged, 2 runs (120 atoms, 8 k-points, spin-polarised, cell with vacuum): 4.5 to 5.6 h each on 32 vCPUs (Intel Xeon).", "r²SCAN relaxation in a fixed cell, out of memory (120 atoms, 8 k-points, spin-polarised, cell with vacuum): 6 s on 32 vCPUs (Intel Xeon).", "Together these used 347 vCPU-hours.", "These runs were for 4 cuts of its faces together."]}}